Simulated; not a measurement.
{"formula": "RbHSO4", "space_group": "P2_1/c", "property": "effective masses", "method": {"name": "r²SCAN without spin–orbit coupling or phonons, as the bare bands' conductivity masses, averaged over each edge's carriers at 300 K", "program": "The DFT code and BoltzTraP2 26.3.1", "known_error": "We have no test on bands as narrow as its holes', whose masses depend strongly on the functional, and whose real carriers often hop as small polarons, while in our tests the electrons' masses of 12 semiconductors were 8% off HSE06's."}, "notes": ["A carrier's mass is the harmonic mean over directions.", "The distance to the next band is the least at one k-point, among the states within 0.1 eV of the edge.", "A density-of-states mass gives the effective density of states at 300 K, and can lie under the conductivity mass where a band isn't parabolic.", "Values are capped at 50 mₑ. A heavier mass is only rough, and the interpolation's noise can make it far too light.", "Coordinates of k are in the reciprocal axes of the conventional cell.", "The remaining notes are on the crystal's structure and ground state.", "The gap in r²SCAN is typically 20 to 30% too narrow, by our tests."], "values": {"electron_mass_mₑ": 0.53, "electron_masses_by_direction_mₑ": {"along b": 0.51, "at 5° from [101]": 0.54, "at 7° from [10−1]": 0.55}, "electron_density_of_states_mass_mₑ": 0.53, "effective_density_of_conduction_states_at_300_K_per_cm3": 9.6e+18, "conduction_bottom_at": "Γ", "distance_to_the_next_conduction_band_eV": 0.8, "hole_mass_mₑ": "over 50", "hole_masses_by_direction_mₑ": {"along b": 49, "normal to the bc plane": "over 50", "along c": "over 50"}, "hole_density_of_states_mass_mₑ": 21, "effective_density_of_valence_states_at_300_K_per_cm3": 2.4e+21, "valence_top_at": "zone-boundary point k = (0.5, 0, 0)", "distance_to_the_next_valence_band_eV": 0.0}, "structure": {"cell": {"a": 14.223, "b": 4.617, "c": 14.695, "beta": 119.87}, "sites": [["Rb", "4e", 0.1224, 0.1218, 0.4174], ["Rb", "4e", 0.3767, 0.7065, 0.3375], ["H", "4e", 0.1374, 0.7054, 0.6136], ["H", "4e", 0.3766, 0.206, 0.1415], ["S", "4e", 0.126, 0.2055, 0.1748], ["S", "4e", 0.3717, 0.7285, 0.5798], ["O", "4e", 0.0337, 0.0892, 0.18], ["O", "4e", 0.1006, 0.0188, 0.6185], ["O", "4e", 0.1487, 0.002, 0.1014], ["O", "4e", 0.2248, 0.2131, 0.2766], ["O", "4e", 0.2853, 0.6036, 0.4835], ["O", "4e", 0.3332, 0.5337, 0.1196], ["O", "4e", 0.4112, 0.4883, 0.6685], ["O", "4e", 0.4673, 0.6925, 0.0733]], "relaxed_in": "r²SCAN", "starting_structure": "a measured one from the Crystallography Open Database"}, "ground_state": {"method": "r²SCAN", "program": "dft", "energy_above_hull_meV_per_atom": 0, "magnetic_order": "none"}, "notes_on_the_results": {"notes": ["The valence band comes within 0.02 eV of its top at Γ too.", "Holes, whose edge lies at the zone-boundary point k = (0.5, 0, 0): 48.9 mₑ along b, 63 normal to the bc plane and 400 along c, with a harmonic mean of 77. Their band comes within 0.02 eV of that edge at Γ, where the gap counts as direct. Their density-of-states mass, with all bands and valleys, is 21.0 mₑ. At the edge's own wavevector, the next band lies 0.03 eV lower. Among the states within 0.1 eV of the edge, that vertical distance falls to zero."]}, "run_times": {"this_property": ["r²SCAN single point with band energies, 6 runs (56 atoms, 15 k-points): from 23 s (bands at 25 k-points) to 2.6 min (bands at 320 k-points) on 16 vCPUs (AMD EPYC), summing to 7.2 min.", "BoltzTraP2, band interpolation and Boltzmann transport (56 atoms, 16 bands, 349 irreducible k-points): 17 s on 4 vCPUs (Intel Xeon).", "Together these used 1.9 vCPU-hours."]}}